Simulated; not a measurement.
{"formula": "CaBi2F8", "space_group": "I4/mmm", "property": "effective masses", "method": {"name": "r²SCAN without spin–orbit coupling or phonons, as the bare bands' conductivity masses, averaged over each edge's carriers at 300 K", "program": "The DFT code and BoltzTraP2 26.3.1"}, "notes": ["A carrier's mass is the harmonic mean over directions.", "The distance to the next band is the least at one k-point, among the states within 0.1 eV of the edge.", "Spin–orbit coupling on its heavy atoms can change the masses markedly.", "Coordinates of k are in the reciprocal axes of the conventional cell.", "The remaining notes are on the crystal's structure and ground state.", "Without spin–orbit coupling, the gap in r²SCAN of a compound of Pb, Bi or Po can be far wider than the real one, as it is in PbTe and Bi₂Te₃.", "With spin–orbit coupling a gap in r²SCAN is usually too narrow, so it needn't be nearer the real one than the gap without."], "caution": "Some of these results are doubtful; see the notes after them.", "structure": {"cell": {"a": 5.586, "c": 11.094}, "sites": [["Ca", "2a", 0, 0, 0], ["Bi", "4d", 0, 0.5, 0.25], ["F", "16m", 0.2358, 0.2358, 0.1317]], "relaxed_in": "r²SCAN", "starting_structure": "a calculated one, made by putting other elements into a structure from the Materials Project or the Crystallography Open Database and relaxing it with the learned potential PET-OMat"}, "values": {"electron_mass_mₑ": 0.54, "electron_masses_by_direction_mₑ": {"in the ab plane": 0.47, "along c": 0.82}, "electron_density_of_states_mass_mₑ": 0.56, "effective_density_of_conduction_states_at_300_K_per_cm3": 1e+19, "conduction_bottom_at": "zone-boundary point k = (0, 0, 1)", "distance_to_the_next_conduction_band_eV": 1.89, "hole_mass_mₑ": 3.3, "hole_masses_by_direction_mₑ": {"in the ab plane": 3.4, "along c": 3.2}, "hole_density_of_states_mass_mₑ": 7.0, "effective_density_of_valence_states_at_300_K_per_cm3": 4.6e+20, "valence_top_at": "Γ", "distance_to_the_next_valence_band_eV": 0.0}, "ground_state": {"method": "r²SCAN", "program": "dft", "energy_above_hull_meV_per_atom": 72, "magnetic_order": "none"}, "notes_on_the_results": {"on_the_method": {"known_error": "We have no test on bands as narrow as its holes', whose masses depend strongly on the functional, and whose real carriers often hop as small polarons."}}, "run_times": {"this_property": ["r²SCAN single point with band energies, 2 runs (11 atoms, 75 k-points): 7 s (bands at 20 k-points) and 10 s (bands at 38 k-points) on 4 vCPUs (AMD EPYC).", "r²SCAN single point with band energies, 4 runs (11 atoms, 75 k-points): from 9 s (bands at 211 k-points) to 16 s (bands at 320 k-points) on 16 vCPUs (AMD EPYC), summing to 48 s.", "BoltzTraP2, band interpolation and Boltzmann transport (11 atoms, 3 bands, 483 irreducible k-points): 13 s on 4 vCPUs (AMD EPYC).", "Together these used 15 vCPU-minutes."]}}